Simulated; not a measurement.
{"material": "amorphous Si₃₇B₃₅Al₂₈ oxide", "nominal_atomic_percent": {"Al": 10.43, "B": 13.04, "O": 62.76, "Si": 13.78}, "how_its_cells_were_made": "The learned potential PET-MAD-S 1.6 cooled 6 melts of about 102 atoms (starting temperature 4200 to 4400 K) at 120 K/ps, with its pressure corrected to DFT's, to 45% of their starting temperature, and then to 300 K in a few ps. VASP, in r²SCAN+rVV10 without spin, then relaxed each glass's atoms and volume at 0 K. Springs kept the hot anions from pairing. So fast a quench leaves more disorder than a real glass has, and the composition may really crystallise or unmix.", "cell": "Number 4 of 6. One cell's values scatter about the glass's.", "atoms_in_the_cell": {"Al": 11, "B": 13, "O": 64, "Si": 14}, "structure": {"method": "A learned potential's quench, last relaxed in r²SCAN+rVV10 by our DFT code.", "cubic_cell_side_angstrom": 11.126, "positions_angstrom": {"Al": [[10.21, 7.68, 7.93], [6.74, 6.59, 8.62], [4.92, 0.78, 10.3], [4.95, 9.3, 0.09], [7.43, 5.0, 11.12], [2.56, 3.41, 5.94], [1.17, 1.15, 1.65], [4.57, 6.18, 10.77], [0.36, 5.96, 5.28], [7.45, 2.1, 4.8], [5.68, 2.79, 1.87]], "B": [[10.78, 9.88, 1.78], [1.51, 9.41, 7.73], [9.1, 6.72, 10.0], [9.5, 5.61, 3.88], [8.53, 9.86, 7.25], [7.44, 4.28, 2.87], [5.67, 0.31, 6.42], [4.48, 6.58, 2.5], [6.57, 2.61, 10.09], [10.67, 8.27, 0.01], [7.0, 1.81, 7.79], [1.21, 6.65, 11.09], [8.35, 10.67, 4.91]], "O": [[9.21, 8.75, 7.05], [2.89, 3.38, 4.25], [6.27, 6.07, 10.31], [5.85, 5.6, 7.54], [0.29, 7.36, 0.68], [5.57, 10.64, 7.5], [7.9, 0.58, 4.16], [2.72, 9.29, 8.44], [4.05, 3.39, 1.91], [3.46, 7.08, 3.26], [10.25, 3.64, 7.71], [8.54, 6.57, 8.75], [1.61, 7.11, 5.08], [8.13, 10.73, 6.27], [3.74, 8.76, 5.31], [5.9, 8.7, 1.35], [3.51, 1.08, 9.43], [7.42, 3.6, 10.09], [8.98, 9.58, 4.45], [1.27, 2.85, 2.11], [8.72, 2.93, 5.6], [10.69, 6.17, 7.01], [10.47, 9.53, 0.43], [7.98, 10.18, 8.51], [8.85, 6.0, 11.09], [6.14, 8.99, 4.05], [10.56, 1.25, 6.64], [8.3, 1.99, 7.93], [5.81, 6.65, 2.94], [6.22, 1.81, 8.96], [8.36, 5.16, 3.26], [4.21, 6.14, 1.28], [0.64, 8.4, 7.89], [3.49, 6.76, 8.01], [6.82, 3.22, 3.54], [8.08, 8.02, 2.54], [4.01, 10.08, 3.1], [9.65, 6.98, 4.29], [1.81, 7.32, 10.06], [10.63, 8.84, 2.67], [0.02, 11.1, 2.17], [5.83, 2.13, 0.04], [2.02, 1.85, 6.42], [3.65, 4.98, 9.96], [1.14, 4.53, 6.18], [4.12, 6.2, 5.59], [1.28, 10.48, 6.92], [5.79, 10.32, 10.0], [6.92, 4.24, 1.55], [0.93, 1.18, 8.75], [1.97, 2.97, 10.35], [10.04, 7.78, 9.93], [4.26, 10.88, 0.64], [5.5, 1.15, 2.49], [10.57, 4.9, 4.21], [2.86, 1.14, 2.53], [6.23, 8.23, 8.43], [6.37, 1.57, 6.51], [4.19, 7.97, 10.29], [5.12, 11.11, 5.24], [1.58, 0.6, 0.09], [1.16, 4.91, 8.83], [3.69, 4.13, 7.05], [1.42, 5.34, 0.21]], "Si": [[6.49, 8.1, 2.72], [2.12, 4.52, 10.1], [0.97, 0.92, 7.15], [2.02, 1.41, 9.92], [4.74, 9.7, 4.49], [4.3, 5.61, 7.1], [2.76, 2.9, 2.74], [9.51, 2.45, 6.9], [6.42, 9.78, 8.58], [0.26, 4.75, 7.54], [4.21, 0.27, 2.21], [9.34, 8.38, 3.49], [2.99, 7.83, 9.09], [3.18, 7.27, 4.84]]}}, "density": {"method": "The volume that VASP's r²SCAN+rVV10 gave after the learned potential's quench.", "known_error": "It was 4% from the measured density (root mean square) in 45 oxide glasses and dense films.", "g_per_cm3": 2.24}, "thermal_conductivity": {"method": "Calculated by the harmonic theory of Allen and Feldman, in r²SCAN+rVV10 without spin, by our plane-wave PAW DFT code. That relaxed the cell's atoms again at its volume, to 0.003 eV/Å, and found its force constants by perturbation theory, at 500 eV and Γ. They were interpolated to 4×4×4 wavevectors, with the long-ranged forces of the Born charges. A mode's diffusivity sums its couplings to the others by the heat flux, and we gave that sum's delta function a Gaussian's standard deviation of 1.6 meV, which is four spacings of the lower half of the modes. The modes have Bose–Einstein statistics, and the structure is frozen at every temperature. Anharmonicity, the long free paths of sound waves, any electrons' heat and a film's interfaces are left out.", "known_error": "It usually reads low, and it failed its check on films. For about 55 bulk oxide glasses at room temperature, it gave a median 0.8 of the measured value, and 0.65 to 1.1 for eight in ten. About a quarter of those were measured as diffusivities, which we multiplied by our own heat capacities. For 19 oxide and nitride films the median was 0.8 too, but that range was 0.5 to 1.6, and it predicted the changes between one laboratory's films no better than assuming none. In–Zn and In–Ga–Zn oxides read 0.45 to 0.75, and no oxide of Hf or Zr could be checked. Other temperatures are nearly unchecked, and the cold values can be much lower still, as Si₃N₄'s was at 100 K.", "at_300_k_w_per_m_k": 0.778, "along_x_y_and_z_at_300_k_w_per_m_k": [0.713, 0.841, 0.779], "by_temperature_w_per_m_k": {"100 K": 0.382, "150 K": 0.53, "200 K": 0.638, "250 K": 0.718, "300 K": 0.778, "400 K": 0.862, "500 K": 0.916, "600 K": 0.951}}, "dielectric_response": {"method": "Perturbation theory in r²SCAN+rVV10 by our DFT code, on a shifted 2×2×2 mesh, with the ions' part from the harmonic modes at Γ. One soft mode can dominate that part in a cell.", "known_error": "These weren't themselves checked against measurements. In 356 oxide cells both constants were a median 2% above those of a method in VASP, whose static constant erred by about 25% against measured oxides. That one was 1.6 to 1.8 times too high for five of nine films with much La or Zr, and only 0.4 to 0.6 of the four highest measured constants, those of Nb₂O₅, SrTa₂O₆, LaLuO₃ and a bismuth borate.", "electronic_dielectric_constant": 2.24, "static_dielectric_constant": 4.53, "mean_born_charges_e": {"Al": 2.72, "B": 2.15, "O": -1.59, "Si": 3.15}}, "run_times": ["r²SCAN+rVV10 relaxation, perturbation theory with a field and Allen–Feldman sums in our DFT code (102 atoms): 398 s on 16 vCPUs (AMD EPYC)."]}